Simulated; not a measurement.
{"formula": "Zr6VBi2", "space_group": "P-62m", "property": "plasma frequency and Fermi velocity", "method": {"name": "r²SCAN", "program": "The DFT code and BoltzTraP2 26.3.1", "known_error": "In our tests on 28 metals, its plasma frequencies missed the measured ones by 13% in the median and were mostly too high, most of all in the magnets Fe and FeSn, at 1.7 and 2.6 times the measured."}, "notes": ["BoltzTraP2 interpolated the bands from 231 irreducible k-points. The sums over the Fermi surface are at 300 K, without spin–orbit coupling, averaged over magnetic domains. The plasma frequency is Drude's, unscreened. All electrons are taken to have one mean free path λ, which isn't calculated. Correlations that make electrons heavier are left out.", "These are the figures of the magnetic order that is given, and can change much with that order.", "The remaining notes are on the crystal's structure and ground state.", "r²SCAN can give a metal moments that are too large, or that the real one lacks, and can choose the wrong order."], "caution": "The crystal's structure or ground state is in some doubt; see the notes after the results.", "values": {"plasma_frequency_eV": 1.5, "rms_fermi_velocity_1e5_m_per_s": 1.67, "resistivity_times_mean_free_path_1e-16_ohm_m2": 39.0, "lowest_plasma_frequency_eV": 1.29, "highest_plasma_frequency_eV": 1.87, "resistivity_times_mean_free_path_along_best_axis_1e-16_ohm_m2": 26.6, "resistivity_times_mean_free_path_along_worst_axis_1e-16_ohm_m2": 50.9}, "structure": {"cell": {"a": 7.901, "c": 3.803}, "sites": [["Zr", "3f", 0.3918, 0, 0], ["Zr", "3g", 0.7601, 0, 0.5], ["V", "1a", 0, 0, 0], ["Bi", "2d", "1/3", "2/3", 0.5]], "relaxed_in": "r²SCAN", "starting_structure": "a calculated one from the Open Quantum Materials Database"}, "ground_state": {"method": "r²SCAN", "program": "dft", "energy_above_hull_meV_per_atom": 0, "magnetic_order": "antiferromagnetic"}, "notes_on_the_results": {"notes": ["The plasma frequency is 1.29 eV in the ab plane and 1.87 along c, with a root mean square of 1.50. On their own k-mesh, these sums have 0.71 states per eV and atom at the Fermi level.", "The resistivity times λ is 50.9 × 10⁻¹⁶ Ω m² in the ab plane and 26.6 along c, with a harmonic mean of 39.0.", "The remaining notes are on the crystal's structure and ground state.", "In its magnetic order, a distortion strains the crystal by up to 0.8% and shifts atoms by up to 0.08 Å, which is averaged out in the structure that is given."]}, "run_times": {"this_property": ["r²SCAN single point with band energies, 5 runs (18 atoms, 512 k-points, spin-polarised): from 2.1 min (bands at 38 k-points) to 5.2 min (bands at 320 k-points) on 16 vCPUs (AMD EPYC), summing to 18 min.", "BoltzTraP2, band interpolation and Boltzmann transport, 3 runs (18 atoms, 20 bands): from 4 s (38 irreducible k-points) to 5 s (102 irreducible k-points) on 4 vCPUs (AMD EPYC), summing to 13 s.", "Together these used 4.8 vCPU-hours."]}}